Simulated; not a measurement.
{"series": "Permittivity and gap: perovskite SrTiO₃ with 1 Hf for Ti in 4 formula units, as a (hkl) film at +2% biaxial strain", "what_changes": "the film's plane", "about": "These values are gathered from the members' own records, and the series may have further members that aren't given here. A pair of members is compared in the methods that have both. The methods disagree on it if two put it in opposite orders, each by more than any stated margin, and it's otherwise too close to tell if one is within that margin. Signs are counted likewise. A percentage is null where the mean size is within the margin. Agreement between methods doesn't show that they're right.", "quantities": [{"quantity": "1000 over the static permittivity normal to the film", "methods_and_checks": ["DFT in VASP at 0 K, in small ordered cells, from structures that the learned potential PET-MAD proposed. Each functional has its own relaxations. A ferroelectric cell's permittivity is that of one frozen domain. So a dopant or strain that makes it more polar can lower it here, and yet raise it at room temperature, by bringing the Curie point nearer. No such permittivity has a check against measurements. Of the checks against measurements that bear on such cells, r²SCAN+rVV10 passed 2 and missed 4, as the members' records say. It missed the check of changes with doping and alloying. A doped cell is one arrangement in one shape of cell, either of which can decide the sign of a change. Undoped SrTiO₃ is slightly ferroelectric here in r²SCAN+rVV10 and PBEsol, but not in the LDA, so a change that undoes this can raise its permittivity. The real crystal isn't polar even when cold, because of its ions' quantum motion, which is left out here."], "members": [{"member": "(001)", "note": "By formal charges, its ions' shifts give a polarisation in µC/cm² of 19.9 in r²SCAN+rVV10, 22.6 in PBEsol and 20.4 in the LDA. Its own record lists a doubt.", "r²SCAN+rVV10": 10.0, "PBEsol": 12.9, "LDA": 9.9}, {"member": "(110)", "note": "By formal charges, its ions' shifts give a polarisation in µC/cm² of 15.5 in r²SCAN+rVV10, 17.2 in PBEsol and 13.7 in the LDA. Its own record lists a doubt.", "r²SCAN+rVV10": 14.0, "PBEsol": 12.7, "LDA": 8.6}, {"member": "(111)", "note": "By formal charges, its ions' shifts give a polarisation in µC/cm² of 15.4 in r²SCAN+rVV10, 16.6 in PBEsol and 13.3 in the LDA. Its own record lists a doubt.", "r²SCAN+rVV10": 15.6, "PBEsol": 13.3, "LDA": 10.3}], "agreement": {"margin": 0.4, "all methods": {"on_each_member's_sign": {"agree": 3, "disagree": 0}, "on_each_pair's_order": {"agree": 1, "disagree": 1, "too_close_to_tell": 1}}, "PBEsol against r²SCAN+rVV10": {"on_each_member's_sign": {"agree": 3, "disagree": 0}, "on_each_pair's_order": {"agree": 1, "disagree": 0, "too_close_to_tell": 2}, "mean_difference": -0.233, "mean_absolute_difference_as_percent_of_the_mean_size": 16.4, "mean_absolute_difference_in_changes_between_members_as_percent_of_their_mean_size": 92.9}, "LDA against r²SCAN+rVV10": {"on_each_member's_sign": {"agree": 3, "disagree": 0}, "on_each_pair's_order": {"agree": 1, "disagree": 1, "too_close_to_tell": 1}, "mean_difference": -3.6, "mean_absolute_difference_as_percent_of_the_mean_size": 27.3, "mean_absolute_difference_in_changes_between_members_as_percent_of_their_mean_size": 94.6}}}, {"quantity": "1000 over the mean static permittivity", "methods_and_checks": ["DFT in VASP at 0 K, in small ordered cells, from structures that the learned potential PET-MAD proposed. Each functional has its own relaxations. A ferroelectric cell's permittivity is that of one frozen domain. So a dopant or strain that makes it more polar can lower it here, and yet raise it at room temperature, by bringing the Curie point nearer. No such permittivity has a check against measurements. Of the checks against measurements that bear on such cells, r²SCAN+rVV10 passed 2 and missed 4, as the members' records say. It missed the check of changes with doping and alloying. A doped cell is one arrangement in one shape of cell, either of which can decide the sign of a change. Undoped SrTiO₃ is slightly ferroelectric here in r²SCAN+rVV10 and PBEsol, but not in the LDA, so a change that undoes this can raise its permittivity. The real crystal isn't polar even when cold, because of its ions' quantum motion, which is left out here."], "members": [{"member": "(001)", "note": "By formal charges, its ions' shifts give a polarisation in µC/cm² of 19.9 in r²SCAN+rVV10, 22.6 in PBEsol and 20.4 in the LDA. Its own record lists a doubt.", "r²SCAN+rVV10": 14.1, "PBEsol": 15.4, "LDA": 13.8}, {"member": "(110)", "note": "By formal charges, its ions' shifts give a polarisation in µC/cm² of 15.5 in r²SCAN+rVV10, 17.2 in PBEsol and 13.7 in the LDA. Its own record lists a doubt.", "r²SCAN+rVV10": 15.4, "PBEsol": 14.1, "LDA": 10.4}, {"member": "(111)", "note": "By formal charges, its ions' shifts give a polarisation in µC/cm² of 15.4 in r²SCAN+rVV10, 16.6 in PBEsol and 13.3 in the LDA. Its own record lists a doubt.", "r²SCAN+rVV10": 16.3, "PBEsol": 14.6, "LDA": 11.9}], "agreement": {"margin": 0.4, "all methods": {"on_each_member's_sign": {"agree": 3, "disagree": 0}, "on_each_pair's_order": {"agree": 1, "disagree": 2}}, "PBEsol against r²SCAN+rVV10": {"on_each_member's_sign": {"agree": 3, "disagree": 0}, "on_each_pair's_order": {"agree": 1, "disagree": 2}, "mean_difference": -0.567, "mean_absolute_difference_as_percent_of_the_mean_size": 9.4, "mean_absolute_difference_in_changes_between_members_as_percent_of_their_mean_size": 136.4}, "LDA against r²SCAN+rVV10": {"on_each_member's_sign": {"agree": 3, "disagree": 0}, "on_each_pair's_order": {"agree": 1, "disagree": 2}, "mean_difference": -3.23, "mean_absolute_difference_as_percent_of_the_mean_size": 21.2, "mean_absolute_difference_in_changes_between_members_as_percent_of_their_mean_size": 213.6}}}, {"quantity": "the permittivity between fields of ±1 MV/cm normal to the film", "methods_and_checks": ["DFT in VASP at 0 K, in small ordered cells, from structures that the learned potential PET-MAD proposed. Each functional has its own relaxations. Of the checks against measurements that bear on such cells, r²SCAN+rVV10 passed none and missed 1, as the members' records say. A doped cell is one arrangement in one shape of cell, either of which can decide the sign of a change."], "members": [{"member": "(001)", "note": "The field switches it in every functional. Its own record lists a doubt.", "r²SCAN+rVV10": 146.0, "PBEsol": 162.0, "LDA": 143.0}, {"member": "(110)", "note": "The field switches it in PBEsol and the LDA. Its own record lists a doubt.", "r²SCAN+rVV10": 136.0, "PBEsol": 147.0, "LDA": 172.0}, {"member": "(111)", "note": "The field switches it in the LDA. Its own record lists a doubt.", "r²SCAN+rVV10": 67.0, "PBEsol": 77.4, "LDA": 185.0}], "agreement": {"margin": 4.3, "all methods": {"on_each_member's_sign": {"agree": 3, "disagree": 0}, "on_each_pair's_order": {"agree": 0, "disagree": 3}}, "PBEsol against r²SCAN+rVV10": {"on_each_member's_sign": {"agree": 3, "disagree": 0}, "on_each_pair's_order": {"agree": 3, "disagree": 0}, "mean_difference": 12.5, "mean_absolute_difference_as_percent_of_the_mean_size": 10.7, "mean_absolute_difference_in_changes_between_members_as_percent_of_their_mean_size": 7.1}, "LDA against r²SCAN+rVV10": {"on_each_member's_sign": {"agree": 3, "disagree": 0}, "on_each_pair's_order": {"agree": 0, "disagree": 3}, "mean_difference": 50.3, "mean_absolute_difference_as_percent_of_the_mean_size": 45.0, "mean_absolute_difference_in_changes_between_members_as_percent_of_their_mean_size": 153.2}}}, {"quantity": "the gap, in eV", "methods_and_checks": ["DFT in VASP at 0 K, in small ordered cells, from structures that the learned potential PET-MAD proposed. Each functional has its own relaxations, but for the hybrids and any G₀W₀, which are on the r²SCAN+rVV10 structures. Of the checks against measurements that bear on such cells, HSE06 passed 1 and missed none, as the members' records say. A doped cell is one arrangement in one shape of cell, either of which can decide the sign of a change."], "members": [{"member": "(001)", "note": "Its own record lists a doubt.", "r²SCAN+rVV10": 3.02, "PBEsol": 2.66, "LDA": 2.59, "HSE06": 4.17, "dielectric-dependent hybrid": 4.31}, {"member": "(110)", "note": "Its own record lists a doubt.", "r²SCAN+rVV10": 2.77, "PBEsol": 2.43, "LDA": 2.2, "HSE06": 3.91, "dielectric-dependent hybrid": 4.05}, {"member": "(111)", "note": "Its own record lists a doubt.", "r²SCAN+rVV10": 2.86, "PBEsol": 2.52, "LDA": 2.31, "HSE06": 4.0, "dielectric-dependent hybrid": 4.14}], "agreement": {"margin": 0.02, "all methods": {"on_each_member's_sign": {"agree": 3, "disagree": 0}, "on_each_pair's_order": {"agree": 3, "disagree": 0}}, "PBEsol against r²SCAN+rVV10": {"on_each_member's_sign": {"agree": 3, "disagree": 0}, "on_each_pair's_order": {"agree": 3, "disagree": 0}, "mean_difference": -0.347, "mean_absolute_difference_as_percent_of_the_mean_size": 12.0, "mean_absolute_difference_in_changes_between_members_as_percent_of_their_mean_size": 8.0}, "LDA against r²SCAN+rVV10": {"on_each_member's_sign": {"agree": 3, "disagree": 0}, "on_each_pair's_order": {"agree": 3, "disagree": 0}, "mean_difference": -0.517, "mean_absolute_difference_as_percent_of_the_mean_size": 17.9, "mean_absolute_difference_in_changes_between_members_as_percent_of_their_mean_size": 56.0}, "HSE06 against r²SCAN+rVV10": {"on_each_member's_sign": {"agree": 3, "disagree": 0}, "on_each_pair's_order": {"agree": 3, "disagree": 0}, "mean_difference": 1.14, "mean_absolute_difference_as_percent_of_the_mean_size": 39.7, "mean_absolute_difference_in_changes_between_members_as_percent_of_their_mean_size": 4.0}, "dielectric-dependent hybrid against r²SCAN+rVV10": {"on_each_member's_sign": {"agree": 3, "disagree": 0}, "on_each_pair's_order": {"agree": 3, "disagree": 0}, "mean_difference": 1.28, "mean_absolute_difference_as_percent_of_the_mean_size": 44.5, "mean_absolute_difference_in_changes_between_members_as_percent_of_their_mean_size": 4.0}}}]}